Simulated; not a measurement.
{"formula": "Ra2Cu3O4Cl2", "space_group": "I4/mmm", "property": "electric field gradients and quadrupole couplings", "method": {"name": "r²SCAN+U (U = 3 eV on Cu)", "program": "dft", "known_error": "In our tests on 74 crystals, none a known magnet or with a U, 83 quadrupole couplings lay typically 10% from the measured ones, but small ones can be far off, and in four salts with nearly degenerate d orbitals Fe's Mössbauer splittings were mostly 1.6 to 3 times too large."}, "notes": ["The gradients are for atoms at rest. Vzz is the tensor's principal value of largest size. A coupling is the size of eQVzz/h, for the isotope's tabulated quadrupole moment Q (Stone, IAEA, INDC(NDS)-0833, 2021). A site's number counts its element's sites in the structure's order.", "We haven't compared a gradient at Ra with measurement, so the known error doesn't cover it.", "The gradients are those of the magnetic state, whose order, uneven filling of the orbitals or slight distortion can give a site a gradient or an asymmetry that the structure's symmetry forbids. Where it makes a site's atoms differ, the largest is given. An NQR line leaves out the hyperfine field of that order, which would split it.", "The values leave out spin–orbit coupling.", "The remaining notes are on the crystal's structure and ground state.", "Nearly all the compounds of Ra from which the hull is built are copies of like elements' compounds, so a missing competing phase is likelier than usual.", "In our tests on ten oxides and oxychlorides of divalent Cu, the gap in r²SCAN with a U missed measured ones by 0.4 eV on average, and was from 1.0 too narrow to 0.4 too wide.", "r²SCAN+U can choose the wrong magnetic order, or give one to a crystal that really has none."], "caution": "The crystal's structure or ground state is in some doubt; see the notes after the results.", "values": {"sites": {"Ra": {"Vzz_1e21_V_per_m2": -10.8, "asymmetry": 0.01}, "Cu1": {"Vzz_1e21_V_per_m2": -5.26, "asymmetry": 0.0, "Vzz_axis": "along c", "isotope": "63Cu", "quadrupole_coupling_size_MHz": 28.0, "highest_NQR_line_MHz": 14.0}, "Cu2": {"Vzz_1e21_V_per_m2": -6.57, "asymmetry": 0.01, "Vzz_axis": "along c", "isotope": "63Cu", "quadrupole_coupling_size_MHz": 34.9, "highest_NQR_line_MHz": 17.5}, "O": {"Vzz_1e21_V_per_m2": 8.79, "asymmetry": 0.52, "isotope": "17O", "quadrupole_coupling_size_MHz": 5.44, "highest_NQR_line_MHz": 1.56}, "Cl": {"Vzz_1e21_V_per_m2": 1.35, "asymmetry": 0.0, "isotope": "35Cl", "quadrupole_coupling_size_MHz": 2.67, "highest_NQR_line_MHz": 1.33}}}, "structure": {"cell": {"a": 5.533, "c": 14.962}, "sites": [["Ra", "4e", 0, 0, 0.3634], ["Cu", "2a", 0, 0, 0], ["Cu", "4c", 0, 0.5, 0], ["O", "8h", 0.2467, 0.2467, 0], ["Cl", "4d", 0, 0.5, 0.25]], "relaxed_in": "r²SCAN+U (U = 3 eV on Cu)", "starting_structure": "a guess, made by putting other elements into another crystal's structure, with its cell estimated from like compounds, by learned potentials and a fit to DFT's volumes"}, "ground_state": {"method": "r²SCAN+U", "program": "dft", "energy_above_hull_meV_per_atom": 5, "magnetic_order": "ferrimagnetic", "kind_of_order_is_decided_in_this_method": false}, "notes_on_the_results": {"notes": ["By Löwdin's projections, Cu1's d orbitals hold 9.30 electrons, and dxy + dx²−y² − (dxz + dyz)/2 − dz² is −0.58, with z along the axis of Vzz; Cu2's d orbitals hold 9.32 electrons, and dxy + dx²−y² − (dxz + dyz)/2 − dz² is −0.56, with z along the axis of Vzz. These counts move charge from anions to cations, so they compare only between sites with like neighbours, and to about 0.03 electron. A positive imbalance makes Vzz more positive, but uneven p orbitals, which aren't counted, often outweigh it.", "The remaining notes are on the crystal's structure and ground state.", "The magnetic order is undecided, since most of the net moment is that of Cu spins, alone or in chains or layers, on which the other spins' couplings largely cancel, and no order was obtained that differs only in that these alternate.", "The electrons with a U may settle in several states, and this is the lowest that a search found in this cell."]}, "run_times": {"this_property": ["r²SCAN+U single point with electric field gradients (11 atoms, 200 k-points, spin-polarised): 22 s on 16 vCPUs (Intel Xeon).", "r²SCAN+U single point (11 atoms, 200 k-points, spin-polarised): 35 s on 16 vCPUs (Intel Xeon).", "Together these used 15 vCPU-minutes."]}}